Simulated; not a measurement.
{"formula": "CrPd3", "space_group": "Pm-3m", "property": "orbital make-up of the electronic states", "method": {"name": "r²SCAN, with Löwdin's projections of the states", "program": "our DFT code", "known_error": "In our tests on 61 crystals, our DFT code and VASP agreed within 0.05 eV on a centre and 1 point on a share nine times in ten, but another choice of orbitals often changes a share by 10 to 60% of itself, and typically moves a centre by 0.1 eV, or by 0.3 for an early metal's d and 0.7 for a metal's p."}, "notes": ["Our DFT code projects the states on free atoms' orbitals, made orthogonal by Löwdin's method, and our own script averages over energy, so counts and shares are approximate.", "A shell's centre is the mean energy of the middle 80% of its filled states, over all its element's atoms, and its marks are the means around their 10% and 90% points. Its count includes its share of the bonds, so a formally empty shell has one too.", "Energies are from the Fermi level, and states are counted down to −12 eV, or −17 for Cr 3d. A shell may have gaps between its marks, so its centre is a mean and needn't be a level. Weight in a distant band can pull a mark far out, and the centre too.", "Densities of states are of both spins, and are converged to about 5%, except beside narrow peaks and in dips. Those at the Fermi level are averaged over about 0.1 eV, so beside a steep edge they take in its tail.", "The rest of the states lies in shells that aren't named, such as most elements' outer s, or in no orbital, as between the atoms. Most metals' empty p shells aren't projected on, so their neighbours' counts and shares take in part of that weight.", "The remaining notes are on the crystal's structure and ground state.", "r²SCAN can give a metal moments that are too large, or that the real one lacks, and can choose the wrong order."], "values": {"filled_shells": {"Cr 3d": {"electrons_per_atom": 4.8, "centre_eV": -1.87, "lower_mark_eV": -4.4, "upper_mark_eV": -0.3}, "Pd 4d": {"electrons_per_atom": 9.3, "centre_eV": -2.82, "lower_mark_eV": -4.7, "upper_mark_eV": -0.7}}, "states_at_the_fermi_level_per_eV_per_atom": 1.35, "mean_states_per_eV_per_atom_in_ranges_from_the_fermi_level": {"−1.5 to 0 eV": 1.38, "−0.3 to 0 eV": 1.55, "0 to 0.3 eV": 0.87, "0 to 1.5 eV": 0.46}, "shares_at_the_fermi_level_percent": {"Pd 4d": 64, "Cr 3d": 29, "the rest": 7}, "states_at_the_fermi_level_per_eV_per_atom_of_its_element": {"Cr 3d": 1.58, "Pd 4d": 1.15}}, "structure": {"cell": {"a": 3.892}, "sites": [["Cr", "1a", 0, 0, 0], ["Pd", "3c", 0, 0.5, 0.5]], "relaxed_in": "r²SCAN", "starting_structure": "a calculated one from the Materials Project"}, "ground_state": {"method": "r²SCAN", "program": "our DFT code", "energy_above_hull_meV_per_atom": 0, "magnetic_order": "antiferromagnetic"}, "notes_on_the_results": {"notes": ["Within 1.5 eV of the Fermi level the density of states, per eV and atom and averaged over about 0.1 eV, is highest (1.77) at the lower end of that range. Within 1.5 eV of the Fermi level it is lowest (0.19) at the upper end of that range."]}, "run_times": {"this_property": ["Our DFT code, r²SCAN single point with density of states (8 atoms, 8×8×8 k-mesh, 15×15×15 k-mesh for the density of states, spin-polarised): 20 s on 16 vCPUs (AMD EPYC)."]}}